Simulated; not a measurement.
{"material": "amorphous SiO₂/largely crystalline HfO₂ with an oxide layer of 75% Nb and 25% Al", "family": "dipole layers between amorphous silica and largely crystalline hafnia", "design": {"dopant": "Nb", "codopant": "Al", "share": 25}, "added_cations_1e14_per_cm2": {"Al": 1.81, "Nb": 5.44}, "method": "Learned potentials made this structure. NEP89 quenched the two films, and PET-MAD relaxed them, and then, with every mass set to 25 u, melted the middle of the stack at 5000 K, held it at 3200 K for 4.5 ps, cooled it to 1400 K in 9 ps and then to 100 K, and relaxed it. r²SCAN at 500 eV (PAW, Γ point, dipole correction) then relaxed it for up to 12 steps, towards 0.12 eV/Å. Atoms tagged 0 stayed where the potentials put them, and those tagged 2 moved as one body. The undoped stacks' and crystalline oxides' values were calculated beforehand in the DFT code, with the same PAW files. A threshold shift is the vacuum step of a blank, which is the same stack with a layer of HfO₂, less this stack's.", "check_against_measurements": "This method missed its check: for six elements, differences between mean shifts were 0.32 V off, where 0.25 was allowed and predicting no change gives 0.44. That supports a large change's direction, and not its size. The other quantities are unchecked. Measured with Al alone, in other stacks: +40 mV for each 10¹⁴/cm² (Suarez-Segovia et al., IEEE Electron Device Letters), and +0.12 V for 0.56 nm of its oxide (Zheng et al., IEEE Transactions on Electron Devices, 2022). No measured shift was compared for Nb.", "limits": "There is no silicon channel, gate metal or fixed charge, and the layer was put at the interface by hand. The potentials have no explicit long-range electrostatics. PET-MAD's energies favour large dipoles more than r²SCAN's do, so it probably exaggerates differences between layers. The slab's free faces can set its gap. The melt's height is fixed by an assumed volume for each oxide, which the added thickness mostly repeats.", "note": "This is one small glass. Its step scatters from glass to glass by 0.6 to 1.2 V, depending on the layer, so only the mean of many is a prediction. A state's shares are as the DFT code divides it among the atoms, and another division would give other shares.", "zero_of_the_shifts": "The blank only adds HfO₂ to HfO₂, which should shift nothing, yet its vacuum step lies 0.26 ± 0.05 V from that of the stack with no layer, for an unknown cause. So the zero of these shifts is unsure by about that much, and those from the blank were mostly more negative than the measured ones. This layer's mean shift is negative from the blank and positive from the stack with no layer, so the calculation doesn't show which way it moves a threshold.", "threshold_shift_of_all_cells_V": {"mean": -0.023, "standard_error": 0.067, "cells": 127, "mean_from_the_stack_with_no_layer": 0.238}, "r2SCAN": {"vacuum_step_hafnia_less_silica_eV": -0.663, "slab_gap_eV": 2.837, "highest_filled_state_shares": {"O": 0.95, "Si": 0.0, "Hf": 0.05, "Nb": 0.0, "Al": 0.0}, "lowest_empty_state_shares": {"O": 0.32, "Si": 0.01, "Hf": 0.01, "Nb": 0.66, "Al": 0.0}, "threshold_shift_V": -1.162, "largest_force_left_eV_per_angstrom": 0.103, "dopants": {"Al": {"effective_coordination_number": 4.34, "oxygen_bond_angstrom": 1.795, "share_of_its_oxygens_on_Si": 0.0, "share_of_its_oxygens_on_Hf": 0.78}, "Nb": {"effective_coordination_number": 4.57, "oxygen_bond_angstrom": 1.912, "share_of_its_oxygens_on_Si": 0.23, "share_of_its_oxygens_on_Hf": 0.65}}, "Si_O_Si_bridges": 44, "oxygens_on_one_Si": 8, "O_O_bonds": 0}, "structure_from_the_learned_potentials": {"cell_angstrom": [10.5, 10.5, 29.0], "elements": "O Si O O O O O O Si Si O O O Si O O O Si O O Si O O O Si Si O Si Si Si Si O O O O O O Si Si O Si O Si O O O O O Si Si O O O Si O O O Si O O Si O Si O O Si Si O O O O O Hf O O O Hf O O O O O O O O O Hf O Hf O O O O O O O Hf O O O O O Hf O Hf O O O Hf O Hf Hf Hf O O O Hf O Hf Hf O O O Hf Hf O Hf O Hf O O Hf O O O Hf O Hf Hf Hf O Hf O O Nb O O O Nb O Nb Nb O O O O Al O O O O Nb O O O Al O O Nb O", "tags": "11000011000111110101000110110001100010001001010111000100100101010110100021211122221122221212212211122111121222221212111121122122212211111212211111111111111111111111111111", "positions_angstrom": [[9.242, 4.145, 11.956], [0.711, 1.252, 9.213], [7.84, 9.416, 5.577], [8.157, 5.403, 7.367], [1.144, 0.239, 5.824], [3.814, 4.537, 5.565], [7.458, 8.662, 9.914], [7.044, 0.84, 9.474], [5.002, 1.686, 6.1], [2.759, 5.348, 6.527], [5.724, 2.92, 5.354], [2.937, 1.885, 11.589], [5.254, 9.744, 10.438], [5.07, 10.144, 12.013], [6.92, 4.894, 11.445], [5.985, 9.438, 13.147], [7.448, 3.324, 8.875], [8.445, 5.289, 11.17], [1.737, 1.59, 7.946], [3.452, 9.874, 12.196], [8.158, 5.497, 5.739], [0.932, 2.723, 5.626], [3.029, 6.828, 5.946], [9.078, 5.174, 9.684], [8.645, 8.339, 10.983], [9.995, 9.21, 8.63], [9.978, 8.556, 10.104], [0.062, 3.259, 11.556], [6.322, 9.556, 6.143], [4.019, 7.942, 6.562], [8.679, 4.283, 8.417], [5.024, 5.68, 9.985], [8.646, 6.835, 11.604], [1.177, 5.092, 6.426], [6.14, 9.698, 7.761], [0.122, 8.522, 5.581], [10.418, 2.026, 12.559], [4.744, 5.787, 8.424], [5.435, 4.437, 5.808], [9.903, 0.354, 8.679], [5.352, 5.185, 11.483], [5.652, 0.36, 5.483], [0.051, 3.935, 6.204], [4.545, 3.9, 12.056], [9.838, 3.474, 7.599], [5.114, 2.604, 9.999], [8.956, 8.503, 7.617], [1.483, 0.283, 10.303], [2.222, 0.413, 11.739], [6.291, 2.188, 8.966], [4.578, 7.365, 7.998], [5.369, 8.294, 5.73], [9.338, 4.465, 5.25], [4.332, 6.348, 14.041], [8.583, 6.984, 5.339], [2.973, 9.179, 6.471], [0.249, 2.608, 10.056], [1.333, 9.26, 6.428], [5.412, 1.902, 7.645], [1.182, 4.424, 11.91], [9.041, 8.372, 5.995], [5.346, 1.248, 12.21], [1.845, 1.586, 6.326], [8.542, 9.354, 12.231], [5.596, 4.886, 7.371], [4.475, 2.397, 11.469], [6.469, 9.821, 9.351], [3.397, 1.702, 5.917], [6.674, 9.271, 16.108], [3.217, 5.222, 8.11], [0.969, 8.95, 7.985], [6.674, 5.241, 5.11], [6.51, 7.794, 23.464], [1.458, 7.389, 12.905], [10.466, 6.056, 23.837], [4.3, 6.026, 20.182], [2.613, 0.154, 17.273], [9.198, 2.553, 20.191], [2.408, 9.552, 23.885], [5.213, 9.543, 23.834], [2.727, 4.296, 22.061], [0.007, 4.307, 21.874], [4.734, 3.55, 15.299], [7.042, 4.64, 18.795], [2.409, 6.046, 23.878], [7.982, 0.797, 22.073], [6.508, 0.795, 23.461], [7.654, 9.548, 23.89], [10.411, 4.222, 19.664], [0.013, 0.799, 21.877], [6.478, 0.941, 17.848], [10.459, 2.559, 23.828], [2.732, 0.797, 22.069], [4.343, 9.438, 17.906], [5.263, 7.789, 21.876], [7.985, 7.802, 22.08], [2.019, 9.09, 14.33], [9.034, 8.436, 17.69], [3.424, 9.772, 15.635], [5.256, 4.293, 21.868], [2.402, 2.551, 23.879], [2.558, 2.181, 16.81], [5.281, 0.494, 19.56], [3.015, 5.315, 14.142], [4.759, 8.192, 16.294], [0.015, 7.813, 21.885], [1.806, 4.811, 19.209], [7.979, 4.303, 22.067], [3.847, 6.046, 22.351], [7.65, 2.548, 23.879], [9.097, 6.052, 22.364], [1.259, 4.3, 23.457], [3.964, 7.799, 19.264], [5.262, 0.79, 21.873], [9.562, 9.488, 20.232], [5.212, 6.039, 23.829], [10.399, 0.747, 19.644], [6.273, 2.356, 19.896], [10.434, 7.778, 19.51], [9.686, 7.172, 16.13], [5.208, 2.547, 23.826], [3.656, 1.258, 18.649], [8.92, 0.763, 18.211], [1.265, 7.802, 23.467], [1.259, 0.8, 23.462], [1.173, 2.401, 19.332], [3.848, 9.547, 22.356], [7.655, 6.044, 23.888], [9.092, 2.552, 22.354], [4.011, 9.527, 20.314], [10.464, 9.56, 23.848], [3.843, 2.547, 22.35], [3.771, 3.042, 20.225], [4.544, 4.133, 17.995], [1.15, 10.147, 18.53], [6.242, 5.154, 16.904], [5.379, 6.231, 15.27], [6.505, 4.296, 23.456], [7.715, 2.541, 18.478], [9.101, 9.552, 22.368], [2.733, 7.799, 22.072], [5.408, 4.317, 19.856], [1.926, 7.481, 19.406], [9.596, 6.064, 20.163], [0.19, 1.518, 14.407], [9.82, 2.864, 15.302], [1.114, 0.327, 15.549], [0.24, 6.513, 17.74], [2.977, 3.562, 15.466], [9.531, 3.736, 17.939], [7.799, 9.49, 13.988], [7.57, 9.786, 17.781], [8.23, 5.64, 16.247], [8.899, 0.364, 14.502], [6.691, 9.389, 19.316], [10.5, 5.624, 14.695], [8.917, 3.991, 16.298], [1.278, 0.012, 13.009], [2.259, 4.696, 16.806], [1.84, 2.681, 14.245], [0.772, 8.156, 15.452], [1.232, 5.68, 13.366], [7.302, 3.304, 16.623], [4.972, 6.324, 12.566], [3.234, 7.199, 17.309], [1.952, 6.132, 17.911], [3.729, 7.797, 14.385], [8.478, 7.96, 14.628], [2.83, 3.167, 18.583], [5.709, 6.978, 17.752]]}, "structure_after_r2SCAN": {"cell_angstrom": [10.5, 10.5, 29.0], "elements": "O Si O O O O O O Si Si O O O Si O O O Si O O Si O O O Si Si O Si Si Si Si O O O O O O Si Si O Si O Si O O O O O Si Si O O O Si O O O Si O O Si O Si O O Si Si O O O O O Hf O O O Hf O O O O O O O O O Hf O Hf O O O O O O O Hf O O O O O Hf O Hf O O O Hf O Hf Hf Hf O O O Hf O Hf Hf O O O Hf Hf O Hf O Hf O O Hf O O O Hf O Hf Hf Hf O Hf O O Nb O O O Nb O Nb Nb O O O O Al O O O O Nb O O O Al O O Nb O", "tags": "11000011000111110101000110110001100010001001010111000100100101010110100021211122221122221212212211122111121222221212111121122122212211111212211111111111111111111111111111", "positions_angstrom": [[9.422, 4.218, 11.953], [0.718, 1.252, 9.208], [7.84, 9.416, 5.577], [8.157, 5.403, 7.367], [1.144, 0.239, 5.824], [3.814, 4.537, 5.565], [7.469, 8.654, 9.88], [7.078, 0.84, 9.45], [5.002, 1.686, 6.1], [2.759, 5.348, 6.527], [5.724, 2.92, 5.354], [2.988, 1.906, 11.545], [5.294, 9.781, 10.453], [5.146, 10.178, 12.036], [7.037, 4.778, 11.412], [6.073, 9.491, 13.157], [7.448, 3.324, 8.875], [8.534, 5.29, 11.167], [1.737, 1.59, 7.946], [3.514, 9.916, 12.202], [8.158, 5.497, 5.739], [0.932, 2.723, 5.626], [3.029, 6.828, 5.946], [9.127, 5.168, 9.666], [8.644, 8.356, 10.974], [9.995, 9.21, 8.63], [9.986, 8.55, 10.096], [0.228, 3.338, 11.499], [6.322, 9.556, 6.143], [4.019, 7.942, 6.562], [8.679, 4.283, 8.417], [5.122, 5.644, 9.95], [8.624, 6.847, 11.575], [1.177, 5.092, 6.426], [6.14, 9.698, 7.761], [0.122, 8.522, 5.581], [10.687, 2.126, 12.53], [4.744, 5.787, 8.424], [5.435, 4.437, 5.808], [9.903, 0.354, 8.679], [5.489, 5.161, 11.438], [5.652, 0.36, 5.483], [0.051, 3.935, 6.204], [4.638, 3.92, 12.043], [9.838, 3.474, 7.599], [5.142, 2.604, 9.986], [8.956, 8.503, 7.617], [1.517, 0.29, 10.284], [2.275, 0.44, 11.707], [6.308, 2.18, 8.955], [4.578, 7.365, 7.998], [5.369, 8.294, 5.73], [9.338, 4.465, 5.25], [4.558, 6.416, 13.914], [8.583, 6.984, 5.339], [2.973, 9.179, 6.471], [0.283, 2.627, 10.015], [1.333, 9.26, 6.428], [5.412, 1.902, 7.645], [1.378, 4.485, 11.751], [9.041, 8.372, 5.995], [5.391, 1.288, 12.228], [1.845, 1.586, 6.326], [8.551, 9.405, 12.18], [5.596, 4.886, 7.371], [4.526, 2.42, 11.46], [6.488, 9.826, 9.347], [3.397, 1.702, 5.917], [6.874, 9.328, 15.938], [3.217, 5.222, 8.11], [0.969, 8.95, 7.985], [6.674, 5.241, 5.11], [6.804, 7.704, 23.373], [1.684, 7.429, 12.776], [10.76, 5.965, 23.747], [4.541, 5.958, 20.094], [2.836, 0.134, 17.169], [9.422, 2.473, 20.083], [2.702, 9.461, 23.794], [5.507, 9.452, 23.743], [3.021, 4.206, 21.97], [0.301, 4.217, 21.783], [5.044, 3.896, 15.418], [7.184, 4.588, 18.599], [2.703, 5.955, 23.788], [8.277, 0.707, 21.982], [6.803, 0.704, 23.37], [7.949, 9.457, 23.8], [10.647, 4.131, 19.569], [0.308, 0.708, 21.786], [6.668, 0.923, 17.731], [10.753, 2.468, 23.737], [3.027, 0.706, 21.979], [4.569, 9.42, 17.779], [5.558, 7.698, 21.785], [8.279, 7.711, 21.989], [2.207, 9.106, 14.225], [9.182, 8.451, 17.47], [3.643, 9.812, 15.507], [5.55, 4.203, 21.777], [2.697, 2.46, 23.789], [2.857, 2.239, 16.782], [5.533, 0.418, 19.483], [3.284, 5.348, 13.968], [4.96, 8.22, 16.146], [0.309, 7.722, 21.794], [1.999, 4.712, 18.903], [8.273, 4.212, 21.977], [4.141, 5.955, 22.26], [7.944, 2.457, 23.788], [9.391, 5.961, 22.273], [1.553, 4.209, 23.366], [4.242, 7.704, 19.096], [5.556, 0.7, 21.782], [9.818, 9.398, 20.127], [5.506, 5.948, 23.739], [10.614, 0.665, 19.556], [6.516, 2.316, 19.791], [10.714, 7.691, 19.447], [9.872, 7.166, 15.972], [5.502, 2.456, 23.736], [3.856, 1.141, 18.614], [9.14, 0.724, 18.103], [1.559, 7.711, 23.377], [1.554, 0.71, 23.371], [1.406, 2.326, 19.371], [4.142, 9.456, 22.265], [7.949, 5.954, 23.798], [9.387, 2.461, 22.263], [4.318, 9.406, 20.205], [10.759, 9.469, 23.758], [4.137, 2.457, 22.259], [4.067, 2.902, 20.195], [4.594, 4.128, 17.962], [1.374, 10.108, 18.42], [6.37, 5.084, 16.677], [5.67, 6.387, 15.094], [6.799, 4.205, 23.365], [7.92, 2.5, 18.358], [9.395, 9.461, 22.277], [3.028, 7.709, 21.982], [5.64, 4.276, 19.753], [2.179, 7.369, 19.295], [9.868, 5.973, 20.074], [0.412, 1.555, 14.366], [10.068, 2.909, 15.243], [1.347, 0.386, 15.519], [0.409, 6.558, 17.625], [3.216, 3.663, 15.449], [9.724, 3.725, 17.853], [7.928, 9.562, 14.004], [7.797, 9.785, 17.655], [8.407, 5.625, 16.086], [9.131, 0.392, 14.436], [6.959, 9.368, 19.211], [10.706, 5.691, 14.513], [9.106, 4.0, 16.215], [1.338, 0.027, 12.977], [2.279, 4.893, 16.39], [2.13, 2.725, 14.236], [0.972, 8.184, 15.352], [1.479, 5.719, 13.233], [7.519, 3.255, 16.486], [5.196, 6.388, 12.439], [3.406, 7.221, 17.144], [2.124, 6.144, 17.721], [3.897, 7.834, 14.261], [8.69, 8.017, 14.493], [3.086, 3.022, 18.629], [5.834, 6.947, 17.632]]}, "run_times": ["melt and quench of 2 cells with the learned potential PET-MAD, 64 runs (170 atoms): 2,141 to 6,332 s each on 4 vCPUs (AMD EPYC, Intel Xeon).", "r²SCAN relaxation, 128 runs (170 atoms): 119 to 1,205 s each on 16 vCPUs (AMD EPYC, Intel Xeon).", "HSE06 single point, 4 runs (170 atoms): 407 to 812 s each on 16 vCPUs (AMD EPYC)."]}